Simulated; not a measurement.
{"formula": "Mg5Ag4Al4", "space_group": "I4/m", "property": "optical response and colour of a metal", "method": {"name": "r²SCAN", "program": "dft", "known_error": "In our tests on 21 metals, its reflectance near 633 nm missed the measured one by 4 percentage points in the median, but by 19 to 28 in copper, TiN and AuAl₂, and in an earlier test by 38 in VN."}, "notes": ["The spectrum is that of independent particles, without local fields or spin–orbit coupling. The free electrons' damping isn't calculated, but taken as 0.1 eV. The transitions between bands are smeared by 0.1 eV, and their lifetimes, which would smooth peaks and dips, are left out.", "A reflectance is a flat surface's at normal incidence, and the colour is that of its mirror reflection in daylight. They and ε are means over polarisations. The film is free-standing and has that mean ε, and the sunlight is AM1.5G. The sphere is far smaller than the wavelength, and a value for a range is a mean over photon energy. The dip is the lowest clear local minimum from 390 to 750 nm, and its place is only rough.", "r²SCAN puts the filled d bands of Ag too high, so any transitions from them begin too low, in a true metal by some tenths of an eV.", "The lowest plasmon is taken as the first energy at which ε₁ rises through zero with an ε₂ under 2, or under 5 if that zero is sharp. The strongest peak of energy loss can lie far higher. Over 8 eV ε₁ often grazes zero, so the plasmon can be many eV wide, and another zero could have counted. Its energy hasn't been tested against measurement."], "values": {"unscreened_plasma_energy_of_free_electrons_eV": 5.79, "least_unscreened_plasma_energy_over_polarisations_eV": 5.29, "polarisation_of_plasmon_and_onset": "along c", "lowest_plasmon_eV": 11.32, "interband_onset_eV": null, "reflectance_percent": {"450 nm": 79, "550 nm": 78, "633 nm": 75, "650 nm": 76}, "permittivity_at_633_nm": {"ε1": -20, "ε2": 21}, "dip_in_reflectance": {"wavelength_nm": 610, "reflectance_percent": 75}, "interband_ε2": {"0.5 eV": 162, "0.75 eV": 98, "1 eV": 55, "1.25 eV": 36, "1.5 eV": 30, "2 eV": 21, "3 eV": 8.1, "5 eV": 1.5}, "plasmonic_quality_−ε1/ε2_at_633_nm": 0.95, "colour_CIELAB": {"L*": 90, "a*": -2, "b*": -1, "C*": 2}, "sunlight_absorbed_by_an_opaque_piece_percent": 19, "daylight_through_a_10_nm_film_percent": 16, "width_of_hyperbolic_range_eV": 0.0, "absorption_of_a_small_sphere_in_water_um2_per_um3": {"400 to 700 nm": 8.8, "700 to 1350 nm": 2.1}, "mean_interband_ε2_from_800_to_2500_nm": 68}, "structure": {"cell": {"a": 11.119, "c": 3.953}, "sites": [["Mg", "2a", 0, 0, 0], ["Mg", "8h", 0.2934, 0.3654, 0], ["Ag", "8h", 0.0553, 0.2394, 0], ["Al", "8h", 0.1022, 0.5769, 0]], "relaxed_in": "r²SCAN", "starting_structure": "a calculated one from the Alexandria database"}, "ground_state": {"method": "r²SCAN", "program": "dft", "energy_above_hull_meV_per_atom": 76, "magnetic_order": "none"}, "notes_on_the_results": {"notes": ["The free electrons' plasma energy is 5.79 eV (5.3 across c and 6.7 along c). The plasmon is given for light polarised along c, where the crystal conducts best. With the transitions between bands, the lowest plasmon lies at 11.32 eV, where that polarisation's ε₁ rises through zero and ε₂, with the free electrons' part, is 0.81.", "Up to 8 eV, the mean ε₂ of the transitions between bands has a local peak of 1.6 at 6.3 eV. For light polarised along c, the ε₂ of the transitions between bands is already over 1 at 0.3 eV, the lowest energy that is looked at, so no onset is given. A clear window, in which it stays under 1 just above the plasmon, is looked for only where the plasmon lies under 5 eV.", "At 633 nm, depending on the polarisation, it reflects 78% across c and 69% along c, a contrast of 9 points.", "The absorption of a small sphere of it in water has no strong, clear peak between 0.5 and 5 eV, but rises to 304 μm² per μm³ by 5 eV. The sphere's plasmon needs ε₁ near −3.5 and a small ε₂."]}, "run_times": {"this_property": ["r²SCAN single point with independent-particle optics (13 atoms, 324 k-points, 162-point k-mesh for the optics, 143 bands, k·p interpolation between the k-points): 92 s on 4 vCPUs (AMD EPYC)."]}}